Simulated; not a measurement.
{"formula": "NiMn2O8", "space_group": "P-3", "property": "refractive index and optical absorption", "method": {"name": "r²SCAN+U+rVV10 by independent particles, moved to HSE06's gap, without excitons, local fields, phonons or spin–orbit coupling", "program": "dft", "known_error": "We have no test on magnets, and in our tests on 54 other crystals with direct gaps over 1.2 eV, it missed the refractive index measured below the gap by 3% on average."}, "notes": ["In a magnet one shift for all transitions is crude, and those within an ion's own shell, which colour many such crystals, are missing. Local fields would lower the index and the absorption most for light polarised perpendicular to its layers. In our tests on four layered semiconductors, that index less the one within the layers was 0.2 to 0.6 too high, so a large birefringence may be half the real one, and a small one many times too small or of the wrong sign.", "The onsets share the error of HSE06's gap. In our tests on 44 magnetic insulators of 3d metals, HSE06 missed the measured gap, mostly an edge of absorption, by 0.7 eV on average, and was usually too wide.", "Coordinates of k are in the reciprocal axes of the conventional cell.", "The remaining notes are on the crystal's structure and ground state.", "In our tests on oxides of divalent Mn or Ni, the gap in r²SCAN with a U was mostly too narrow, by up to 1.8 eV.", "r²SCAN+U+rVV10 can choose the wrong magnetic order, or give one to a crystal that really has none."], "caution": "The crystal's structure or ground state is in some doubt; see the notes after the results.", "structure": {"cell": {"a": 4.933, "c": 6.793}, "sites": [["Ni", "1a", 0, 0, 0], ["Mn", "2d", "1/3", "2/3", 0.2518], ["O", "2d", "1/3", "2/3", 0.482], ["O", "6g", 0.0417, 0.3446, 0.1724]], "relaxed_in": "r²SCAN+U+rVV10 (U = 2.4 eV on Ni and 1.7 eV on Mn)", "starting_structure": "a guess, made by putting other elements into another crystal's structure, and relaxing or resizing it with learned potentials"}, "values": {"refractive_index_at_long_wavelengths": 2.5, "electronic_permittivity": 6.24, "refractive_index_at_589_nm": 2.88, "refractive_index_at_589_nm_by_polarisation": {"across c": 2.89, "along c": 2.85}, "birefringence_at_long_wavelengths": 0.032, "birefringence_at_589_nm": 0.039, "abbe_number": null, "onset_of_direct_absorption_at_1_per_μm_eV": 2.41, "onset_above_band_gap_eV": 0.18, "onset_of_direct_absorption_at_10_per_μm_eV": 2.74, "direct_absorption_at_589_nm_per_μm": 0, "efficiency_of_an_ideal_solar_cell_0.5_μm_thick_by_direct_absorption_percent": 13.0}, "ground_state": {"method": "r²SCAN+U+rVV10", "program": "dft", "energy_above_hull_meV_per_atom": 381, "magnetic_order": "ferromagnetic", "kind_of_order_is_decided_in_this_method": false}, "notes_on_the_results": {"notes": ["Every transition is moved up by 0.89 eV, which makes the least direct gap 2.41 eV, as in HSE06. The band gap in HSE06 is 2.23 eV, and without phonons nothing is absorbed between the two.", "The transition across r²SCAN+U+rVV10's least direct gap, at a point near k = (0.12, 0.44, 0.05), is weak: its Kane energy 2|p|²/m is 0.40 eV, as a mean over polarisations (0.60 across c and 0.00 along c). The first transition at that point whose mean Kane energy is 1 eV or more lies 2.72 eV higher.", "Some polarisation reaches 1 per μm at 2.41 eV, and at 2.60 eV all of them do, a spread of 0.19 eV. By axis, it is first reached at 2.41 eV across c and 2.60 eV along c.", "Up to 9 eV, the mean ε₂, smoothed, has peaks of 9.5 at 3.2 eV, 7.7 at 5.2 eV, 6.6 at 6.1 eV and 3.9 at 7.8 eV.", "The mean index rises by 0.3705 from 656 to 486 nm, for an Abbe number of 5.1, which doesn't count, since the crystal absorbs at or near those wavelengths.", "The mean indices, the absorption, its onsets and the efficiency are from n and k averaged over the three principal polarisations, whose permittivities are the eigenvalues of the complex tensor. The electronic permittivity is the mean of those eigenvalues in the static limit, and so needn't be the mean index squared.", "Sunlight (AM1.5G) offers 10.1 mA/cm² above the band gap of 2.23 eV, of which a film 500 nm thick on a mirror, with no reflection at its front, absorbs 7.4 by direct transitions. With only the radiative loss of a perfect absorber with that gap, a film's efficiency would be 13.0%.", "The remaining notes are on the crystal's structure and ground state.", "The magnetic order is undecided, since the lowest states are too close to rank with confidence.", "The gap depends on the order: in r²SCAN+U+rVV10 and on the same k-points, another state, with opposed spins and no net moment, has a gap that is 0.10 eV wider."]}, "run_times": {"this_property": ["HSE06 single point with band energies (11 atoms, 48 k-points, bands at 5 k-points, spin-polarised): 30 s on 16 vCPUs (AMD EPYC).", "r²SCAN+U+rVV10 single point with independent-particle optics, 2 runs (11 atoms, 288 k-points, spin-polarised): 34 s (1 k-point for the optics, 31 empty bands) and 99 s (47 empty bands) on 16 vCPUs (AMD EPYC).", "Together these used 43 vCPU-minutes."]}}